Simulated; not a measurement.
{"formula": "SrVOSe2", "space_group": "C2/m", "property": "magnetocrystalline anisotropy and orbital moments", "method": {"name": "r²SCAN with spin–orbit coupling, in the projected form, by second variation, summed by tetrahedra, without the spins' canting", "program": "dft", "known_error": "On 20 ferromagnetic metals in our tests, given their measured structures and orders, it had the measured easy direction for 16 and the anisotropy constant within a factor of two for 10, but another order can reverse its sign. r²SCAN has no unique form for spins that can tilt. On 60 random magnets with small cells, in the DFT code but with smearing, older PAW data and coarser k-meshes, the spin–orbit part in its multicollinear form, which we trust less, differed from the projected form's by a median of 21%, and had the other sign for 6."}, "notes": ["These values belong to the calculated collinear order, which may well not be the real one, and another order would have others.", "The anisotropy is for 0 K, and includes the dipolar energy. We haven't tested the orbital moments against measurements.", "An element's sites are numbered as they come in the structure.", "The remaining notes are on the crystal's structure and ground state.", "Without a U, r²SCAN can turn an insulating sulfide or selenide with moments into a metal, as r²SCAN did GaV₄S₈ in our tests, though most such metals had no gap in HSE06 either.", "r²SCAN can give a metal moments that are too large, or that the real one lacks, and can choose the wrong order."], "caution": "The crystal's structure or ground state is in some doubt; see the notes after the results.", "structure": {"cell": {"a": 11.821, "b": 3.844, "c": 8.598, "beta": 90}, "sites": [["Sr", "4i", 0.2303, 0, 0.6944], ["V", "2a", 0, 0, 0], ["V", "2d", 0, 0.5, 0.5], ["O", "4i", 0.3537, 0, 0.4488], ["Se", "4i", 0.0467, 0, 0.2968], ["Se", "4i", 0.3651, 0, 0.0358]], "relaxed_in": "r²SCAN", "starting_structure": "a calculated one, made by putting other elements into a structure from the Materials Project or the Crystallography Open Database and relaxing it with the learned potential PET-OMat"}, "values": {"anisotropy_constant_MJ_per_m3": 0.11, "anisotropy_energy_meV_per_magnetic_atom": 0.065, "easy_axis": "b", "hard_axis": "[−0.21 0 1]", "direction_is_clear_of_the_k_point_error": true, "spin_magnetisation_T": 0.13, "orbital_moments_μB": {"spins along b": {"V1": -0.072, "V2": -0.011, "Se1": 0.005, "Se2": 0.018}, "spins along [1 0 0.40]": {"V1": -0.041, "V2": 0.008, "Se1": 0.008, "Se2": 0.01}}}, "ground_state": {"method": "r²SCAN", "program": "dft", "energy_above_hull_meV_per_atom": 98, "magnetic_order": "ferromagnetic", "kind_of_order_is_decided_in_this_method": false}, "notes_on_the_results": {"notes": ["Spin–orbit coupling is added to the collinear state by second variation. In r²SCAN the spin moments within atomic spheres are V1 1.52, V2 0.76, O −0.06, Se1 −0.06, Se2 −0.11 μB.", "The easiest direction is b. Spins along [1 0 0.40] cost 0.065 meV per magnetic atom more, and along [−0.21 0 1], the hardest, 0.347. The barrier between the first two is K = 0.107 MJ/m³, to within about 0.034 from the k-points and how they are summed.", "In meV per magnetic atom, the energy along [1 0 0.40] less that along b is made of +0.065 from spin–orbit coupling in second variation with smearing, −0.004 from removing the smearing and +0.005 from the dipolar fields between the atoms (without a sample's shape). Half the change in each element's spin–orbit energy is Sr −0.010, V +0.103, O −0.001, Se −0.034. That splits what two elements cause together equally between them, and would add up to the first part if second order were exact.", "Orbital moments are means over a site's atoms, projected on orthogonalised (Löwdin) atomic orbitals, in second variation, and positive where parallel to the atom's spin.", "The anisotropy field 2|K|/M would be 1.99 T and the hardness 2.72, but no field, magnetic hardness or energy product is given as a value where μ₀M is under 0.2 T.", "The dipolar part is summed over the spin density of the run without spin–orbit coupling. It leaves out each atom's field on itself, taking an atom to be all the points that lie nearest to it. With touching spheres as the atoms, it would be +0.007 meV per magnetic atom, in place of +0.005.", "In its projected form, r²SCAN sees the spin density only along the direction that is being tested, so a tilt of the spins away from that direction has no exchange field. Symmetry lets the spins cant when they lie along some of these directions. The projected form leaves out the energy of that canting, which can exceed the whole anisotropy, and reverse its sign.", "The finest k-mesh has 1,920 points. The directions' energies are summed on it by tetrahedra, which have no smearing but converge more slowly with the k-mesh. The density, the spin and orbital moments and the elements' shares have a Gaussian smearing of 0.1 eV. The PAW data and the cutoff, of 594 eV, are the defaults of the DFT code.", "The remaining notes are on the crystal's structure and ground state.", "The magnetic order is undecided, since the lowest states are too close to rank with confidence."]}, "run_times": {"this_property": ["r²SCAN single point (10 atoms, 240 k-points, spin-polarised): 53 s on 8 vCPUs (Intel Xeon).", "NumPy and SciPy, dipolar sum over the spin density: 9 s on 8 vCPUs (Intel Xeon).", "r²SCAN single point with force-theorem magnetic anisotropy, continued from the converged state (10 atoms, 240 k-points, 1,920-point k-mesh for the non-self-consistent bands, spin-polarised): 8.0 min on 8 vCPUs (Intel Xeon).", "Together these used 72 vCPU-minutes."]}}